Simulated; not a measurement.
{"formula": "V12Al3Ge", "space_group": "Pmmm", "property": "Bader charges", "method": {"name": "r²SCAN, with Bader's analysis of the density", "program": "our DFT code", "known_error": "In our tests on over 100 crystals, our DFT code's and VASP's mean charges of an element differed by 0.01 e in the median, and by about 0.3 e at most, in perchlorates, where our DFT code's match a calculation with all the electrons."}, "notes": ["Sites are numbered by element in the order of the structure's list, and are given only where an element's atoms differ by 0.05 e or more.", "A Bader charge is not an oxidation state: in a salt it's usually smaller, and in an alloy it also counts how the atoms share the space.", "Our own script averages the atoms' charges, and gives any maximum of the density on a bond between two like atoms of a non-metal or metalloid to those atoms.", "Electrons between the atoms, as in an electride, count as an atom's unless the density has a maximum there.", "The remaining notes are on the crystal's structure and ground state.", "r²SCAN can give a metal moments that are too large, or that the real one lacks, and can choose the wrong order."], "caution": "The crystal's structure or ground state is in some doubt; see the notes after the results.", "values": {"mean_charges_e": {"V": 0.22, "Al": -0.41, "Ge": -1.43}, "charges_of_unlike_sites_e": {"V1": 0.14, "V2": 0.3, "V3": 0.17, "V4": 0.29, "V5": 0.22, "Al1": -0.48, "Al2": -0.38}, "mean_basin_volumes_Å3": {"V": 13.1, "Al": 15.0, "Ge": 18.8}}, "structure": {"cell": {"a": 4.787, "b": 4.79, "c": 9.639}, "sites": [["V", "2m", 0, 0.2495, 0], ["V", "2n", 0, 0.251, 0.5], ["V", "2s", 0.5, 0, 0.1272], ["V", "2s", 0.5, 0, 0.3745], ["V", "4x", 0.2521, 0.5, 0.2538], ["Al", "1f", 0.5, 0.5, 0], ["Al", "2q", 0, 0, 0.2523], ["Ge", "1h", 0.5, 0.5, 0.5]], "relaxed_in": "r²SCAN", "starting_structure": "a calculated one from the Alexandria database"}, "ground_state": {"method": "r²SCAN", "program": "our DFT code", "energy_above_hull_meV_per_atom": 78, "magnetic_order": "antiferromagnetic"}, "notes_on_the_results": {"notes": ["The remaining notes are on the crystal's structure and ground state.", "In its magnetic order, a distortion strains the crystal by up to 0.5% and shifts atoms by up to 0.08 Å, which is averaged out in the structure that is given."]}, "run_times": {"this_property": ["Our DFT code, r²SCAN single point with Bader charges (16 atoms, 432 k-points, spin-polarised): 4.5 min on 16 vCPUs (AMD EPYC)."]}}